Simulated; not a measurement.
{"formula": "Sc5CoIr4", "space_group": "P4/mmm", "property": "magnetic moments under pressure", "method": {"name": "r²SCAN, from cells of slightly less and more volume with the shape and atoms relaxed, at 0 K", "program": "dft", "known_error": "In our tests of r²SCAN on three strongly magnetic metals, the net moment's fall with pressure was within 12% of the measured one in two of them, but three times too small in YFe₂, and in 29 crystals whose d ln m/d ln V was 1 or more, another meta-GGA found no magnetic order in half, and typically differed by a factor of two in the rest."}, "notes": ["The values leave out spin–orbit coupling.", "The remaining notes are on the crystal's structure and ground state.", "r²SCAN puts the magnetic metals Cr, Fe and Co too low in energy beside many of their compounds, so one that has been made can seem unstable, most of all where that element is among its competing phases.", "r²SCAN can give a metal moments that are too large, or that the real one lacks, and can choose the wrong order."], "values": {"log_moment_slope_with_log_volume": 2.41, "hydrostatic_bulk_modulus_GPa": 158}, "structure": {"cell": {"a": 3.183, "c": 16.175}, "sites": [["Sc", "1a", 0, 0, 0], ["Sc", "2g", 0, 0, 0.2019], ["Sc", "2g", 0, 0, 0.4034], ["Co", "1d", 0.5, 0.5, 0.5], ["Ir", "2h", 0.5, 0.5, 0.1008], ["Ir", "2h", 0.5, 0.5, 0.3027]], "relaxed_in": "r²SCAN", "starting_structure": "a calculated one from the Alexandria database"}, "ground_state": {"method": "r²SCAN", "program": "dft", "energy_above_hull_meV_per_atom": 15, "magnetic_order": "ferromagnetic"}, "notes_on_the_results": {"notes": ["With 2% less and more volume (steps of 0.02 in ln V), and the shape and atoms relaxed, in the same magnetic order, the pressure changes by +3.30 and −3.01 GPa, which is a bulk modulus of 158 GPa. Each 1% of volume changes a by 0.31% and c by 0.39%.", "The integral of the spin density's size, which is 0.27 μB per atom, changes by −4.91% when squeezed and by +4.75% when stretched, so d ln m/d ln V is 2.41. The net moment changes by −0.007 and +0.013 μB per formula unit."]}, "run_times": {"this_property": ["r²SCAN relaxation in a fixed cell, 5 runs (10 atoms, 512 k-points, spin-polarised): from 19 s to 38 s (both of those: 3 steps) on 16 vCPUs, summing to 2.4 min."]}}